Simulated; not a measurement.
{"fragment": "TiI4", "formula": "TiI4", "covered_by": "H*, 24 in the cell, or 17.1 a nm²", "face": "Al₃Ti(110)", "about": "Part of a network of reactions for the thermal atomic layer deposition of Al3Ti on itself. The slab was cut from the crystal at rev-vdW-DF2's lattice (a = 3.833, c = 8.610 Å), and is 8.1 Å thick, with its lowest 57% of atoms held and Al outermost. In rev-vdW-DF2 it had the lowest surface energy of 23 endings of 9 low-index faces that aren't polar, each in its smallest cell, at chemical potentials midway between those of the film's equilibria with its two neighbouring solids. In rev-vdW-DF2's tests of this slab with Cl, CO and an adatom, a finer k-mesh than the energies' moved an energy of adsorption by up to 0.03 eV (1.9%), a wider cell (where the site was the same) by 0.007 eV (0.5%), and more held layers by 0.07 eV (4.5%), where the percentages are of those energies' mean size.", "method": "Plane-wave PAW DFT in our DFT code. rev-vdW-DF2 made the structures and vibrations, from starts that learned potentials proposed, and r²SCAN+rVV10, optB88-vdW and RPBE are single points on those structures. optB88-vdW is close kin to rev-vdW-DF2, so their agreement shows little. RPBE has no dispersion, so it binds large fragments too weakly, to the slab and to each other. A star marks what is adsorbed. Energies are electronic, with no zero-point energy unless they say so. PET-MAD ran with D3 dispersion. The slab is Al66Ti18, with its lowest 48 atoms held, in a cell of 1.40 nm² by 27.5 Å, with a dipole correction. Its k-mesh is 2×2 shifted for structures and 3×3 shifted for energies, which are extrapolated from a Gaussian smearing of 0.2 eV. Each energy had a search for lower electronic states. rev-vdW-DF2's also tested for a magnet, and the other methods have spin only where it found one. In a bond or a structure the slab's atoms are marked (s) and the layer's (l), and z is from the slab's highest atom under the layer alone. Atoms count as bonded within 1.22 times the sum of their covalent radii plus 0.1 Å, and hollows of different stacking aren't told apart. Wavenumbers are with the slab held still, so by the reduced mass the stretch of a bond to one of its atoms is too low, by up to about half where that atom is much the lighter. The layer is held still too, so the stretch of a heavy atom's bond to one of its light atoms can be several times too low. The layer's copies are spectators, and whatever the equation names is added to them. Every structure has that same count, which stay whole on the slab but are arranged anew, and its energy is taken against the layer alone, as its own search arranged it, which needn't be the lowest way. What is added can squeeze the spectators into the rest of a small cell, which can cost more than on a wide face at this coverage. Only a metal atom that is added, bare or in a complex, may bond to spectators, and not if one of its ligands is their like. Any other bond to one counts as another species, and so as another step. Whether such a layer would form, or last at a process's temperature, isn't tested here.", "the_layer_alone_in_rev-vdW-DF2": {"copies_by_their_bonds": {"H to 2 Al": 11, "H to 1 Al and 1 Ti": 8, "H to 2 Al and 1 Ti": 5}}, "known_errors": ["Against 9 binding energies of H, O and small molecules on Ru, Rh and Ir, derived from measurements, the mean absolute error was 0.33 eV (29% of the mean size) in rev-vdW-DF2, 0.49 (43%) in r²SCAN+rVV10, 0.33 (29%) in optB88-vdW and 0.29 (25%) in RPBE. In rev-vdW-DF2, all of them were too strong. RPBE's error is mostly that of NH₃ and two alkanes, which it binds too weakly or not at all. In rev-vdW-DF2, 7 differences between them of over 0.2 eV (0.61 on average) were 25% off, and 100% had the right sign. So rev-vdW-DF2 missed our pass mark (0.2 eV and 25%, with differences under 50% off and 85% right in sign). Trends between faces are barely tested. No measured case had a halogen, a precursor or a large ligand, or was on Mo or a compound.", "In all 26 whole reactions that were checked against tabulated enthalpies (of metal halides, carbonyls and RuO₄), all four methods put the way from the gaseous precursor to the film too far uphill, by a mean 1.6 to 1.9 eV a molecule (47% to 57% of the mean size). Their spread doesn't show this error, and how it's shared among the steps is unknown.", "That check is of clean faces. Among spectators only two values were checked, water's binding among O on Ru and CO's barrier to burning among O on Rh (with 0.44 of a layer, against the measured 0.5), and the mean absolute error was 0.18 eV (20% of the mean size) in rev-vdW-DF2, 0.33 (37%) in r²SCAN+rVV10, 0.18 (21%) in optB88-vdW and 0.27 (30%) in RPBE. These are too few for a pass.", "A lower arrangement may exist. A fragment that is no step's reactant has seldom had such a start.", "Of 161 random states and tops on covered faces, a search twice as long from another seed found one lower by over 0.1 eV for 29 (18%), by 1.12 eV at most, and only a higher one for 25. It found one for 1 of the 2 that had none.", "In 14 random cases with no spin in the narrower cells, VASP's r²SCAN+rVV10 gave the saddles' heights over their two ends within 0.008 eV of this program's on average (1.0% of their mean size), and 0.04 eV at worst."], "search": "The learned potential PET-MAD relaxed 56 starts, and then 40 changes to the lowest. The starts brought the free molecule down onto the layer or into a hole in it, or took its poses from the clean face, so a lower form may lie behind a barrier. Some were set aside, as it broke up (11 starts). Another learned potential relaxed the lowest again. DFT relaxed 6 of the proposed structures.", "reaction": "TiI4(g) → TiI4*", "its_energy_eV": {"covered": {"rev-vdW-DF2": -1.48, "r²SCAN+rVV10": -1.41, "optB88-vdW": -1.61, "RPBE": 0.36, "range": "1.97 eV, 162% of their mean size (0.20 eV without RPBE)", "signs": "differ, but only by RPBE's"}, "clean": {"rev-vdW-DF2": -2.44, "r²SCAN+rVV10": -2.67, "optB88-vdW": -2.42, "RPBE": -1.05}}, "rise_from_the_clean_face_eV": {"rev-vdW-DF2": 0.96, "r²SCAN+rVV10": 1.26, "optB88-vdW": 0.8, "RPBE": 1.41, "range": "0.61 eV, 55% of their mean size (0.46 eV without RPBE)", "signs": "agree"}, "entrance": "PET-MAD pressed the molecule through the layer onto the slab and lifted it off in several ways, and DFT relaxed only the highest point of the lowest one or two, with the height of its centre held and springs that keep its bonds from stretching far, which can raise it. A point whose layer then moved by over 0.8 Å is passed over, so the easiest way in may be lower. It lay 4.5 Å from the slab, and at -0.51 eV against the free molecule in rev-vdW-DF2. So no clear barrier over the gas was seen, but the potential may hide one further in. The layer moved by up to 0.3 Å in that relaxation, so a point further in may lie higher.", "in_rev-vdW-DF2": {"bonded": "Ti to 3 Al; I to 2 Al (×2); I to 1 Al; Ti to a spectator's H", "bonded_on_the_clean_face": "Ti to 4 Al and 1 Ti; I to 1 Al (×4)", "bonds_to_the_slab_Å": {"Ti1–Al(s)": [2.65, 2.67, 3.12], "I3–Al(s)": [2.83, 3.14], "I4–Al(s)": [2.67], "I5–Al(s)": [2.88, 3.1]}, "own_bonds_Å": {"Ti1–I2": 2.62, "Ti1–I3": 2.94, "Ti1–I4": 2.9, "Ti1–I5": 2.97}, "bader_charge_e": -1.2, "bader_charges_e": {"Ti1": 1.09, "I2": -0.48, "I3": -0.59, "I4": -0.63, "I5": -0.59}, "work_function_eV": {"the_layer_alone": 4.11, "with_it": 4.57}, "to_the_nearest_spectators_Å": ["Ti1–H(l) 1.95", "I2–H(l) 3.14", "I4–H(l) 3.19"], "structure_Å": "Ti1 0.00 0.00 2.03; I2 -0.07 -2.39 3.11; I3 2.90 0.25 2.42; I4 -0.10 2.45 3.59; I5 -2.94 0.31 2.36; Al(s) -1.40 -0.80 -0.09; Al(s) 1.35 -0.90 -0.05; Al(s) -0.83 2.84 1.05; Al(s) 4.04 -0.60 -0.03; Al(s) -4.07 -0.85 -0.03; H(l) 0.10 1.35 0.63; H(l) 0.27 -4.69 1.01; H(l) 0.22 4.21 0.94"}, "doubts": ["Some of these results are doubtful; see the notes after them."], "notes_on_the_results": {"doubts": ["TiI4*, with the layer, moves an atom of the slab by about 1.64 Å, so it doesn't simply lie on the face as that was cut.", "In rev-vdW-DF2 1 of 6 starts of TiI4* didn't stay as they were. The lowest of those became TiI3* + I*, 0.12 eV below the given state, which may be short-lived.", "On PET-MAD 11 of 56 starts of TiI4* broke up, so it may split where it reaches the slab, as most of those starts put it in a ready hole in the layer. Its state is only the lowest that stayed whole.", "TiI4* on the clean face has a moment in r²SCAN+rVV10 that differs from rev-vdW-DF2's by over 2 μB, so that energy may include the slab's own magnetism."]}, "run_times": ["a search for a fragment's layers with the learned potential PET-MAD (117 atoms): 3,284 s on 16 vCPUs (AMD EPYC).", "anneals by molecular dynamics, and relaxations with a learned potential, and not DFT (108 atoms): 107 s on one shared H100.", "relaxations with a learned potential, and not DFT, 2 runs (108 to 113 atoms): 2 s each on one shared H100.", "rev-vdW-DF2 relaxation of a slab in our DFT code, 11 runs (108 to 113 atoms): 65 to 2,091 s each on 16 vCPUs (AMD EPYC, Intel Xeon).", "rev-vdW-DF2 single point on a slab in our DFT code, with a search for lower electronic states, 6 runs (108 to 113 atoms): 55 to 344 s each on 16 vCPUs (AMD EPYC, Intel Xeon).", "a search for a fragment's poses with the learned potential PET-MAD (89 atoms): 531 s on 16 vCPUs (AMD EPYC).", "a search for a fragment's poses among spectators with the learned potential PET-MAD (113 atoms): 1,133 s on 16 vCPUs (Intel Xeon).", "r²SCAN+rVV10 single point on a slab in our DFT code, with a search for lower electronic states, 3 runs (108 to 113 atoms): 124 to 198 s each on 16 vCPUs (AMD EPYC, Intel Xeon).", "optB88-vdW single point on a slab in our DFT code, with a search for lower electronic states, 3 runs (108 to 113 atoms): 43 to 50 s each on 16 vCPUs (AMD EPYC).", "RPBE single point on a slab in our DFT code, with a search for lower electronic states, 3 runs (108 to 113 atoms): 29 to 87 s each on 16 vCPUs (AMD EPYC, Intel Xeon).", "rev-vdW-DF2 single point on a slab in our DFT code, with a search for lower electronic states, 2 runs (113 atoms): 227 to 519 s each on 32 vCPUs (AMD EPYC, Intel Xeon).", "rev-vdW-DF2 force constants of an adsorbate by finite differences in our DFT code (113 atoms): 513 s on 16 vCPUs (Intel Xeon).", "rev-vdW-DF2 relaxation with a molecule's height held in our DFT code, with the learned potential PET-MAD choosing the steps, 2 runs (113 atoms): 159 to 1,984 s each on 16 vCPUs (AMD EPYC, Intel Xeon).", "r²SCAN+rVV10 single point on a slab in our DFT code, with a search for lower electronic states (113 atoms): 802 s on 32 vCPUs (AMD EPYC).", "optB88-vdW single point on a slab in our DFT code, with a search for lower electronic states (113 atoms): 230 s on 32 vCPUs (AMD EPYC).", "RPBE single point on a slab in our DFT code, with a search for lower electronic states (113 atoms): 127 s on 32 vCPUs (AMD EPYC)."]}